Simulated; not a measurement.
{"formula": "Cs2Nb3O5Cl7", "space_group": "C2/c", "property": "lattice thermal conductivity", "of": {"temperature_K": 300}, "method": {"name": "the phonons' Boltzmann equation with three-phonon, four-phonon and isotope scattering, and wave-like tunnelling between branches, on forces from r²SCAN+rVV10", "program": "The DFT code, phono3py 4.13 and FourPhonon 1.3, with our own scripts for the force constants", "known_error": "In our test of r²SCAN near 300 K on 7 crystals with such strongly damped phonons, it was typically a factor of 1.4 from the measured value, and mostly too low."}, "notes": ["The crystal is taken as perfectly ordered, and any mixing of its elements on one kind of site, as in a solid solution, would usually lower the conductivity, and greatly if their masses differ widely.", "The conductivity is a mean over directions, for the perfect lattice as it is at 0 K, whether or not that survives to this temperature.", "The force constants were fitted to the forces in 70 randomly displaced supercells, with Born charges found by perturbation theory with r²SCAN.", "The strongest bonds set the cubic forces' share, which says little of a loosely held atom.", "The carriers' medians are weighted by the heat that each mode carries, and that of the free path needn't be the product of the other two. These medians follow whichever modes still carry the heat, so more scattering can raise them.", "The carriers' speed along a direction is only its part that way, and the figures that name no direction are of the mean.", "Branches are counted from the lowest at each wavevector.", "The phonons' mesh has 150 wavevectors, and a listed mode's share of the heat is that of all its equivalent wavevectors together. The modes nearest Γ also stand for the longer waves that the mesh misses, so their shares, and those of the lowest frequencies, depend on the mesh.", "Tunnelling between branches is in the conductivity, and is left out of the shares of the heat and of the medians.", "An element's sites are numbered in the order in which the structure lists them.", "Wavevectors q are in the reciprocal axes of the conventional cell.", "The remaining notes are on the crystal's structure and ground state.", "The gap in r²SCAN+rVV10 is typically 20 to 30% too narrow, by our tests."], "caution": "Some of these results are doubtful; see the notes after them.", "values": {"conductivity_W_per_m_K": 0.75, "conductivity_by_axis_W_per_m_K": {"a": 0.52, "b": 0.84, "c": 0.96}, "principal_conductivities_W_per_m_K": [0.46, 0.84, 0.97], "isotopically_pure_conductivity_W_per_m_K": 0.76, "conductivity_in_100_nm_grains_W_per_m_K": 0.73, "conductivity_by_axis_within_one_100_nm_grain_W_per_m_K": {"a": 0.49, "b": 0.83, "c": 0.94}, "frequency_below_which_heat_is_carried_in_100_nm_grains_cm-1": {"50%": 205, "90%": 727}, "percent_of_heat_by_the_lowest_three_branches_in_100_nm_grains": 16, "lattice_thermal_diffusivity_mm2_per_s": 0.49, "isochoric_heat_capacity_MJ_per_m3_K": 1.53, "heat_carriers": {"median_free_path_nm": 1.6, "median_speed_km_per_s": 2.2, "median_lifetime_ps": 0.74, "percent_of_heat_capacity_that_carries_half_the_heat": 4.3}, "heat_carriers_along_the_best_direction": {"median_speed_km_per_s": 2.0, "median_lifetime_ps": 0.69, "percent_of_heat_capacity_that_carries_half_the_heat": 2.6}, "heat_carriers_along_the_worst_direction": {"median_speed_km_per_s": 2.0, "median_lifetime_ps": 1.2, "percent_of_heat_capacity_that_carries_half_the_heat": 0.25}, "frequency_below_which_heat_is_carried_cm-1": {"50%": 199, "90%": 727}, "percent_of_heat_by_frequency_cm-1": {"0 to 100": 39, "100 to 200": 11, "200 to 300": 11, "300 to 400": 19, "400 to 500": 1, "500 to 600": 3, "600 to 700": 3, "700 to 800": 10, "over 800": 2}, "percent_of_heat_by_branch": {"1": 7, "2": 6, "3": 7, "4": 3, "5": 2, "6": 1, "7 to 102": 75}, "modes_that_carry_the_most_heat": [{"branch": 3, "at": "q = (1/3, 0, 0)", "equivalent_wavevectors": 2, "frequency_cm-1": 21, "speed_km_per_s": 2.9, "lifetime_ps": 16, "percent_of_heat": 3.9}, {"branch": 2, "at": "q = (0, 0, 1/5)", "equivalent_wavevectors": 2, "frequency_cm-1": 17, "speed_km_per_s": 2.7, "lifetime_ps": 14, "percent_of_heat": 3.0}, {"branch": 97, "at": "q = (1/3, 1/5, 0)", "equivalent_wavevectors": 4, "frequency_cm-1": 728, "speed_km_per_s": 21, "lifetime_ps": 0.33, "percent_of_heat": 2.2}, {"branch": 1, "at": "q = (1/3, 0, −1/5)", "equivalent_wavevectors": 2, "frequency_cm-1": 17, "speed_km_per_s": 2.2, "lifetime_ps": 11, "percent_of_heat": 1.6}, {"branch": 1, "at": "q = (0, 0, 1/5)", "equivalent_wavevectors": 2, "frequency_cm-1": 10, "speed_km_per_s": 1.7, "lifetime_ps": 20, "percent_of_heat": 1.6}, {"branch": 4, "at": "q = (0, 0, 1/5)", "equivalent_wavevectors": 2, "frequency_cm-1": 28, "speed_km_per_s": 3.5, "lifetime_ps": 3.0, "percent_of_heat": 1.1}, {"branch": 5, "at": "q = (1/3, 0, −1/5)", "equivalent_wavevectors": 2, "frequency_cm-1": 29, "speed_km_per_s": 3.2, "lifetime_ps": 3.2, "percent_of_heat": 1.0}, {"branch": 1, "at": "q = (1/3, 0, 0)", "equivalent_wavevectors": 2, "frequency_cm-1": 10, "speed_km_per_s": 1.3, "lifetime_ps": 16, "percent_of_heat": 0.8}], "heat_capacity_weighted_anharmonic_linewidth_percent_of_frequency": 6.1, "cubic_forces_at_classical_thermal_displacements_percent_of_harmonic": 17, "four_phonon_percent_of_heat_carrying_phonons_scattering": 15, "tunnelling_percent_of_conductivity": 47}, "structure": {"cell": {"a": 17.177, "b": 8.874, "c": 11.096, "beta": 109.7}, "sites": [["Cs", "8f", 0.1996, 0.0468, 0.3545], ["Nb", "4e", 0, 0.4657, 0.25], ["Nb", "8f", 0.0028, 0.2128, 0.976], ["O", "4a", 0, 0, 0], ["O", "8f", 0.0008, 0.3981, 0.8764], ["O", "8f", 0.0007, 0.2868, 0.1247], ["Cl", "4e", 0, 0.9051, 0.25], ["Cl", "8f", 0.1467, 0.2102, 0.616], ["Cl", "8f", 0.1481, 0.4414, 0.3257], ["Cl", "8f", 0.1515, 0.2178, 0.0419]], "relaxed_in": "r²SCAN+rVV10", "starting_structure": "a calculated one from the Materials Project"}, "ground_state": {"method": "r²SCAN+rVV10", "program": "dft", "energy_above_hull_meV_per_atom": 0, "magnetic_order": "none"}, "notes_on_the_results": {"notes": ["The direction of the lowest principal value lies 1° from the normal to b and c.", "The conductivity would be 11% higher without four-phonon scattering, and 1% lower in the relaxation-time approximation.", "Our own correction for the longest sound waves, which phono3py's mesh samples poorly, gives 4% of the conductivity.", "The grains' walls are taken to scatter every phonon. The conductivity in grains includes 0.35 W/(m K) of tunnelling, which was calculated again with the walls' scattering added to the modes' widths. The values by axis within one grain include tunnelling.", "Tunnelling isn't calculated again for the mean values without four-phonon scattering and with one isotope of each element, but is held at 0.35 W/(m K).", "By the fitted force constants, the lowest optical mode at Γ is 24 cm⁻¹, with 71% of its kinetic energy on Cs and 19% on Cl; and the lowest mode of the waves that double the cell, at the zone-boundary point q = (1, 0, 0), is 12 cm⁻¹, with 59% of its kinetic energy on Cs, 22% on Cl (14% on Cl2) and 13% on Nb. Under 40 cm⁻¹ the fit can be off by tens of cm⁻¹, and can hide a weak instability. A mode can be low because its atoms are heavy, so these shares needn't show which atom is held most loosely.", "At 300 K its phonons are strongly damped. Heat then also shifts their frequencies, which is left out, and can change the value by a third or more.", "In its harmonic spectrum, by frozen waves, a mode at Γ or on the zone's boundary is too soft, beside the calculation's noise, to be sure of its frequency or that it's real."]}, "run_times": {"this_property": ["Drawing of randomly displaced supercells: 5 s on 4 vCPUs (AMD EPYC).", "r²SCAN+rVV10 single point, 74 runs: from 11 s (102 atoms, 1 k-point) to 2.9 min (170 atoms, 4 k-points) on 16 vCPUs, summing to 47 min.", "r²SCAN DFPT permittivity and Born charges with their ground state (34 atoms, 3×3×3 k-mesh, further k-points of its own for the field's response): 85 s on 16 vCPUs (Intel Xeon).", "phono3py and FourPhonon, phonon Boltzmann transport with three-phonon scattering and randomly sampled four-phonon processes, after a fit of force constants to given forces (34 atoms, 150 three-phonon q-points): 12 min on 16 vCPUs (AMD EPYC).", "Together these used 16 vCPU-hours."]}}